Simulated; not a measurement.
{"formula": "Ca13Pt2", "space_group": "P-1", "property": "electric field gradients and quadrupole couplings", "method": {"name": "r²SCAN", "program": "dft", "known_error": "These runs use's own PAW data, which differ from the ground state's."}, "notes": ["The gradients are for atoms at rest. Vzz is the tensor's principal value of largest size. A coupling is the size of eQVzz/h, for the isotope's tabulated quadrupole moment Q (Stone, IAEA, INDC(NDS)-0833, 2021). A site's number counts its element's sites in the structure's order.", "Spin–orbit coupling is left out, which can move the gradients at and beside Pt. In our tests it moved some heavy elements' by next to nothing, and Bi's in Bi₂Se₃ by over half.", "We haven't compared a gradient at Pt with measurement, so the known error doesn't cover it."], "caution": "Some of these results are doubtful; see the notes after them.", "values": {"sites": {"Ca1": {"Vzz_1e21_V_per_m2": -4.16, "asymmetry": 0.02, "isotope": "43Ca", "quadrupole_coupling_size_MHz": 4.1, "highest_NQR_line_MHz": 0.879}, "Ca2": {"Vzz_1e21_V_per_m2": -2.14, "asymmetry": 0.13, "isotope": "43Ca", "quadrupole_coupling_size_MHz": 2.11, "highest_NQR_line_MHz": 0.452}, "Ca3": {"Vzz_1e21_V_per_m2": -2.17, "asymmetry": 0.24, "isotope": "43Ca", "quadrupole_coupling_size_MHz": 2.14, "highest_NQR_line_MHz": 0.455}, "Ca4": {"Vzz_1e21_V_per_m2": -0.28, "asymmetry": 0.94, "isotope": "43Ca", "quadrupole_coupling_size_MHz": 0.273, "highest_NQR_line_MHz": 0.053}, "Ca5": {"Vzz_1e21_V_per_m2": -2.21, "asymmetry": 0.05, "isotope": "43Ca", "quadrupole_coupling_size_MHz": 2.18, "highest_NQR_line_MHz": 0.466}, "Ca6": {"Vzz_1e21_V_per_m2": -2.29, "asymmetry": 0.14, "isotope": "43Ca", "quadrupole_coupling_size_MHz": 2.26, "highest_NQR_line_MHz": 0.483}, "Ca7": {"Vzz_1e21_V_per_m2": -2.21, "asymmetry": 0.03, "isotope": "43Ca", "quadrupole_coupling_size_MHz": 2.18, "highest_NQR_line_MHz": 0.468}, "Pt": {"Vzz_1e21_V_per_m2": 1.66, "asymmetry": 0.53, "Vzz_axis": "at 19° to its shortest bond (to Ca)"}}}, "structure": {"cell": {"a": 6.907, "b": 8.892, "c": 10.537, "alpha": 65.18, "beta": 83.83, "gamma": 82.66}, "sites": [["Ca", "1a", 0, 0, 0], ["Ca", "2i", 0.079, 0.8462, 0.693], ["Ca", "2i", 0.1516, 0.6931, 0.3838], ["Ca", "2i", 0.2318, 0.5374, 0.0768], ["Ca", "2i", 0.3065, 0.3838, 0.7697], ["Ca", "2i", 0.3823, 0.2311, 0.4622], ["Ca", "2i", 0.4633, 0.0762, 0.155], ["Pt", "2i", 0.1931, 0.1158, 0.7297]], "relaxed_in": "r²SCAN", "starting_structure": "a guess, made by putting other elements into a known structure and scaling its cell"}, "ground_state": {"method": "r²SCAN", "program": "dft", "energy_above_hull_meV_per_atom": null, "magnetic_order": null}, "notes_on_the_results": {"notes": ["At Pt, a coarser mesh of k-points changes the gradient by 13%.", "By Löwdin's projections in the DFT code, Pt's d orbitals hold 9.18 electrons, and dxy + dx²−y² − (dxz + dyz)/2 − dz² is 0.00, with z along the axis of Vzz. These counts move charge from anions to cations, so they compare only between sites with like neighbours, and to about 0.03 electron. A positive imbalance makes Vzz more positive, but uneven p orbitals, which aren't counted, often outweigh it.", "The gradient at Pt is what is left of large parts that cancel.", "At Ca1, Ca2, Ca3, Ca4, Ca5, Ca6 and Ca7, a coarser mesh of k-points may change the gradient by up to a quarter, or by 0.04 × 10²¹ V/m² where it is small.", "Where the asymmetry is near 1, Vzz's sign and axis say little.", "The remaining notes are on the crystal's structure and ground state.", "We don't give the energy above the hull, which is in doubt."]}, "run_times": {"this_property": ["r²SCAN single point with electric field gradients (15 atoms, 336 k-points): 2.0 min on 16 vCPUs (Intel Xeon).", "r²SCAN single point with electric field gradients on a coarser k-mesh as a check (15 atoms, 175 k-points): 2.4 min on 4 vCPUs (Intel Xeon).", "r²SCAN single point (15 atoms, 175 k-points): 39 s on 16 vCPUs (AMD EPYC).", "Together these used 52 vCPU-minutes."]}}